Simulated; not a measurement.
{"formula": "K4ZnF6", "space_group": "R-3c", "property": "band gap", "method": {"name": "HSE06, without phonons or spin–orbit coupling, but for the values that name the coupling", "program": "dft"}, "notes": ["Coordinates of k are in the reciprocal axes of the conventional cell."], "values": {"band_gap_eV": 7.3, "gap_type": "indirect", "valence_top_at": "zone-boundary point k = (0, 0.5, 1)", "conduction_bottom_at": "Γ", "least_direct_gap_eV": 7.39, "least_direct_gap_at": "Γ", "band_gap_with_spin_orbit_eV": 7.29}, "structure": {"cell": {"a": 10.002, "c": 12.534}, "sites": [["K", "6a", 0, 0, 0.25], ["K", "18e", 0.3659, 0, 0.25], ["Zn", "6b", 0, 0, 0], ["F", "36f", 0.0238, 0.1781, 0.4049]], "relaxed_in": "r²SCAN", "starting_structure": "a calculated one from the Alexandria database"}, "ground_state": {"method": "r²SCAN", "program": "dft", "energy_above_hull_meV_per_atom": 10, "band_gap_eV": 5.73, "magnetic_order": "none"}, "notes_on_the_results": {"notes": ["The gap with spin–orbit coupling is HSE06's, less the 0.01 eV that the coupling takes from the gap in r²SCAN on this structure."], "on_the_method": {"known_error": "In our tests on 19 halides to which it gave over 6 eV, HSE06 was 2 eV narrower than the measured gap on average."}}, "run_times": {"this_property": ["HSE06 single point with band energies (22 atoms, 3×3×3 k-mesh, bands at 3 k-points): 26 s on 16 vCPUs (Intel Xeon).", "r²SCAN+SOC single point with band energies (22 atoms, 32 k-points, with a search for the band edges over many further k-points): 12 s on 16 vCPUs (AMD EPYC).", "Together these used 10 vCPU-minutes.", "Of these, the runs added for a study of the band edges with spin–orbit coupling (methods run: r²SCAN+SOC) used 3.2 vCPU-minutes.", "A calculation may also rest on runs that weren't added for it."]}}